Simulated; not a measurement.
{"formula": "RbCmSe4", "space_group": "P4/nbm", "property": "refractive index and optical absorption", "method": {"name": "r²SCAN+rVV10 by independent particles, moved to HSE06's gap, without excitons, local fields, phonons or spin–orbit coupling", "program": "dft", "known_error": "We have no test on magnets, and in our tests on 54 other crystals with direct gaps over 1.2 eV, it missed the refractive index measured below the gap by 3% on average."}, "notes": ["The onsets share the error of HSE06's gap. We have no test on such magnets, and in our tests on four magnetic dioxides of actinides HSE06 missed the measured gap by 0.3 eV on average.", "Coordinates of k are in the reciprocal axes of the conventional cell.", "The remaining notes are on the crystal's structure and ground state.", "Nearly all the compounds of Cm from which the hull is built are copies of like elements' compounds, so a missing competing phase is likelier than usual.", "r²SCAN+rVV10 can choose the wrong magnetic order, or give one to a crystal that really has none."], "caution": "The crystal's structure or ground state is in some doubt; see the notes after the results.", "structure": {"origin_choice": 2, "cell": {"a": 6.319, "c": 8.538}, "sites": [["Rb", "2a", 0.25, 0.25, 0], ["Cm", "2b", 0.25, 0.25, 0.5], ["Se", "8m", 0.1157, 0.8843, 0.2955]], "relaxed_in": "r²SCAN+rVV10", "starting_structure": "a guess, made by putting other elements into another crystal's structure, with its cell estimated from like compounds, by learned potentials and a fit to DFT's volumes"}, "values": {"refractive_index_at_long_wavelengths": 2.6, "electronic_permittivity": 6.74, "refractive_index_at_589_nm": 2.89, "refractive_index_at_589_nm_by_polarisation": {"across c": 3.12, "along c": 2.37}, "birefringence_at_long_wavelengths": 0.528, "birefringence_at_589_nm": 0.757, "abbe_number": null, "onset_of_direct_absorption_at_1_per_μm_eV": 2.36, "onset_above_band_gap_eV": 0.99, "onset_of_direct_absorption_at_10_per_μm_eV": 2.73, "direct_absorption_at_589_nm_per_μm": 0, "efficiency_of_an_ideal_solar_cell_0.5_μm_thick_by_direct_absorption_percent": 8.0}, "ground_state": {"method": "r²SCAN+rVV10", "program": "dft", "energy_above_hull_meV_per_atom": 0, "magnetic_order": "antiferromagnetic"}, "notes_on_the_results": {"notes": ["Every transition is moved up by 0.60 eV, which makes the least direct gap 2.28 eV, as in HSE06. The band gap in HSE06 is 1.38 eV, and without phonons nothing is absorbed between the two.", "The transition across r²SCAN+rVV10's least direct gap, at a point near k = (0.26, 0.26, 0.03), is weak: its Kane energy 2|p|²/m is 0.10 eV, as a mean over polarisations (0.15 across c and 0.00 along c). The first transition at that point whose mean Kane energy is 1 eV or more lies 1.43 eV higher.", "Some polarisation reaches 1 per μm at 2.34 eV, and at 2.58 eV all of them do, a spread of 0.24 eV. By axis, it is first reached at 2.34 eV across c and 2.58 eV along c.", "Up to 9 eV, the mean ε₂, smoothed by 0.1 eV, has peaks of 9.8 at 4.3 eV, 7.6 at 5.2 eV and 7.0 at 7.4 eV.", "The mean index rises by 0.3514 from 656 to 486 nm, for an Abbe number of 5.4, which doesn't count, since the crystal absorbs at or near those wavelengths.", "Sunlight (AM1.5G) offers 33.8 mA/cm² above the band gap of 1.38 eV, of which a film 500 nm thick on a mirror, with no reflection at its front, absorbs 8.3 by direct transitions. With only the radiative loss of a perfect absorber with that gap, a film's efficiency would be 8.0%. With so indirect a gap a real film also absorbs with a phonon's help, as silicon does, and could be far more efficient.", "In a magnet one shift for all transitions is crude, and those within an ion's own shell, which colour many such crystals, are missing. Local fields, which are strong in a molecule or a molecular ion, would lower the index most along its bonds, and can halve the birefringence. If p, d or f levels of Cm form a band edge, spin–orbit coupling mixes them, which can brighten a weak or forbidden transition, though not one that parity forbids, and can shrink the spread between polarisations. r²SCAN+rVV10 misplaces the f levels of Cm, so the transitions from or to them are unreliable.", "The remaining notes are on the crystal's structure and ground state.", "At its size, the gap in r²SCAN+rVV10 is typically 20 to 40% too narrow, by our tests, and can be under half the real one."]}, "run_times": {"this_property": ["HSE06 single point with band energies (12 atoms, 32 k-points, bands at 1 k-point, spin-polarised): 3.3 min on 16 vCPUs (Intel Xeon).", "PBEsol+U single point (12 atoms, 8 k-points, spin-polarised): 22 s on 4 vCPUs (Intel Xeon).", "HSE06 single point (12 atoms, 32 k-points, spin-polarised): 98 s on 16 vCPUs (AMD EPYC).", "r²SCAN+rVV10 single point with independent-particle optics (12 atoms, 108 k-points, 85 empty bands, k·p interpolation between the k-points, spin-polarised): 28 min on 4 vCPUs (Intel Xeon).", "r²SCAN+rVV10 single point with independent-particle optics (12 atoms, 108 k-points, 1 k-point for the optics, 47 empty bands, spin-polarised): 48 s on 16 vCPUs (Intel Xeon).", "Together these used 3.4 vCPU-hours."]}}